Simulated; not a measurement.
{"formula": "La3YSc4O12", "space_group": "Pm", "property": "Pockels effect", "method": {"name": "r²SCAN perturbation theory for χ⁽²⁾, the Raman tensors, the Born charges and the vibrations at Γ, in a clamped cell at 0 K and at low optical frequency", "program": "The DFT code, with our own scripts for combining those by Veithen, Gonze and Ghosez's formula", "known_error": "In our tests on ten bulk crystals with gaps over 1.5 eV in r²SCAN, a main entry was typically 16% from the measured one and 0.6 to 1.3 times it, but three or four times off against films of AlN and GaN, and other entries were rougher."}, "notes": ["r is in Voigt's notation, with x, y and z along a, b and c. Symmetry gives the entries that aren't listed, and all change sign in the inverted crystal.", "Each largest value is over all polarisations of the light and directions of the field. The field's sense, which isn't given, is the one that makes r positive, and its parts' signs follow that.", "A field E changes the refractive index n by −n³rE/2.", "The electrons' and the ions' parts are given for the six largest entries only.", "The remaining notes are on the crystal's structure and ground state.", "The gap in r²SCAN is typically 20 to 30% too narrow, by our tests."], "values": {"largest_r_pm_per_V": 0.75, "largest_n3r_pm_per_V": 7.29, "largest_n3r_over_the_permittivity_along_the_field_pm_per_V": 0.25, "of_the_largest_r": {"light_polarised": "at θ = 77° from z and φ = 46° from x", "field": "at θ = 71° from z and φ = −70° from x", "electrons_part_pm_per_V": 0.09, "ions_part_pm_per_V": 0.66, "clamped_permittivity_along_the_field": 29.5, "vibrations_that_give_most": [{"frequency_cm-1": 123, "part_pm_per_V": 0.47, "kinetic_energy": "46% on La, 34% on Y and 19% on O"}]}, "of_the_largest_n3r_over_the_permittivity": {"light_polarised": "at θ = 81° from z and φ = 43° from x", "field": "at θ = 61° from z and φ = −63° from x", "refractive_index": 2.135, "r_pm_per_V": 0.74, "electrons_part_pm_per_V": 0.09, "ions_part_pm_per_V": 0.65, "clamped_permittivity_along_the_field": 28.7, "vibrations_that_give_most": [{"frequency_cm-1": 123, "part_pm_per_V": 0.42, "kinetic_energy": "46% on La, 34% on Y and 19% on O"}]}, "r_pm_per_V": {"r62": 0.58, "r33": 0.52, "r11": -0.44, "r23": -0.37, "r42": 0.35, "r13": -0.24, "r21": -0.1, "r31": -0.07, "r53": 0.06, "r51": 0.03}, "electrons_parts_pm_per_V": {"r62": 0.09, "r33": 0.05, "r11": -0.14, "r23": 0.02, "r42": 0.02, "r13": -0.04}, "ions_parts_pm_per_V": {"r62": 0.5, "r33": 0.47, "r11": -0.3, "r23": -0.39, "r42": 0.34, "r13": -0.19}, "refractive_indices_for_light_polarised": {"along b": 2.111, "at θ = 19° from z and φ = 180° from x": 2.139, "at θ = 71° from z and φ = 0° from x": 2.156}}, "structure": {"cell": {"a": 5.615, "b": 8.053, "c": 5.783, "beta": 90.09}, "sites": [["La", "1a", 0, 0, 0], ["La", "1a", 0.4758, 0, 0.4926], ["La", "1b", 0.4996, 0.5, 0.5888], ["Y", "1b", 0.9705, 0.5, 0.101], ["Sc", "2c", 0.4875, 0.2546, 0.0416], ["Sc", "2c", 0.9912, 0.2534, 0.5444], ["O", "1a", 0.5857, 0, 0.07], ["O", "1a", 0.8922, 0, 0.5778], ["O", "1b", 0.0897, 0.5, 0.4876], ["O", "1b", 0.3607, 0.5, 0.008], ["O", "2c", 0.1942, 0.1965, 0.2468], ["O", "2c", 0.2945, 0.2012, 0.7395], ["O", "2c", 0.6984, 0.308, 0.3333], ["O", "2c", 0.7962, 0.3144, 0.8484]], "relaxed_in": "r²SCAN", "starting_structure": "a calculated one from the Materials Project"}, "ground_state": {"method": "r²SCAN", "program": "dft", "energy_above_hull_meV_per_atom": 13, "magnetic_order": "none"}, "notes_on_the_results": {"notes": ["The electrons' response keeps r²SCAN's own gap, which is about 4.6 eV on its k-mesh, though a mesh can miss the band edges. The cell is clamped, as above its acoustic resonances, so the part that a piezoelectric strain adds is left out.", "The product n³r is largest for about the same light and field as r."]}, "run_times": {"this_property": ["r²SCAN DFPT Raman tensors and χ⁽²⁾ with their ground state (20 atoms, 18 k-points, 48-point k-mesh for the density and further k-points of its own for the field's response): 2.2 min on 16 vCPUs (AMD EPYC).", "r²SCAN DFPT Γ-point phonons, permittivity and Born charges with their ground state (20 atoms, 36 k-points, further k-points of its own for the field's response): 4.0 min on 4 vCPUs (Intel Xeon).", "Together these used 52 vCPU-minutes."]}}